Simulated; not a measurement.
{"formula": "VNi8", "space_group": "I4/mmm", "property": "relaxed structure and formation energy", "method": {"name": "r²SCAN", "program": "dft", "known_error": "On magnetic metals in our tests, it missed measured formation enthalpies by 0.08 eV per atom and volumes by 2% on average. Its competing phases and elements may have used any of our builds. Put on one zero, their energies agreed within 0.13 meV per atom in nine of ten, but about one magnetic run in fifty ended in another state."}, "notes": ["A learned potential took the relaxation's first steps, and DFT finished it. No distortion of lower symmetry was looked for, except any that an order of spins or orbitals brings, so the crystal may be unstable against one.", "The hull is built from a list of measured and predicted phases of these elements, in the same method. Most of those were relaxed by a learned potential and then loosely by DFT, which in a few left the potential's cell as it was.", "In our tests the cohesive energies of 22 transition metals missed by 0.4 eV per atom on average, and a compound carries its elements' errors in proportion.", "The states at the Fermi level are averaged over about 0.1 eV.", "A label such as Ni1 counts that element's sites, in the structure's order.", "The formation energy is relative to bcc V and ferromagnetic fcc Ni.", "Our list of phases has no other structure of this formula, so none was compared.", "r²SCAN can give a metal moments that are too large, or that the real one lacks, and can choose the wrong order."], "values": {"formation_energy_eV_per_atom": -0.091, "energy_above_hull_meV_per_atom": 8, "cohesive_energy_eV_per_atom": 4.75, "band_gap_eV": 0.0, "states_at_fermi_level_per_eV_per_atom": 0.99, "unenhanced_sommerfeld_coefficient_mJ_per_K2_per_mol_of_atoms": 2.33, "density_g_per_cm3": 9.03, "volume_Å3_per_atom": 10.64, "magnetic_order": "ferrimagnetic", "kind_of_order_is_decided_in_this_method": true, "net_moment_μB_per_formula_unit": 2.84, "dimensions_of_bonding": 3, "is_polar": false, "nearest_neighbours_Å": {"Ni–Ni": 2.45, "V–Ni": 2.46}, "neighbours": {"V": "12 Ni (8 at 2.46 and 4 at 2.47 Å) [cuboctahedron]", "Ni1": "10 Ni at 2.45 to 2.49 Å and 2 V at 2.46 Å [cuboctahedron]", "Ni2": "11 Ni (4 at 2.46, 4 at 2.47 and 3 at 2.48 Å) and 1 V at 2.47 Å [cuboctahedron]"}, "shortest_distances_of_other_pairs_Å": {"V–V": 3.48}, "lowest_mixture_of_other_formulas": [{"formula": "Ni", "share_of_atoms": 0.556}, {"formula": "VNi3", "space_group": "I4/mmm", "share_of_atoms": 0.444, "formation_energy_eV_per_atom": -0.223, "structure_is_from": "the Materials Project"}], "energy_above_that_mixture_meV_per_atom": 8}, "structure": {"cell": {"a": 7.415, "c": 3.482}, "sites": [["V", "2a", 0, 0, 0], ["Ni", "8h", 0.3348, 0.3348, 0], ["Ni", "8i", 0.3326, 0, 0]], "relaxed_in": "r²SCAN", "before_relaxation": {"source": "a calculated one from the Alexandria database", "space_group": "I4/mmm", "cell": {"a": 7.49, "c": 3.526}, "sites": [["V", "2a", 0, 0, 0], ["Ni", "8h", 0.3346, 0.3346, 0], ["Ni", "8i", 0.3323, 0, 0]]}}, "notes_on_the_results": {"notes": ["The relaxed crystal is itself among the listed phases, one built by analogy with a form of VPt₈."]}, "run_times": {"relaxation_and_ground_state": ["The learned potential PET-OMat, first guess at the structure, which DFT may not use (9 atoms): 11 s on 4 vCPUs (Intel Xeon).", "r²SCAN single point, 46 runs (9 atoms, spin-polarised): from 23 s (81 k-points) to 12 min (320 k-points, light settings) on 4 vCPUs, summing to 2.4 h.", "r²SCAN single point, 2 runs (9 atoms, 320 k-points, spin-polarised, light settings): 73 to 91 s each on 16 vCPUs.", "r²SCAN relaxation (9 atoms, 375 k-points, spin-polarised, 5 steps): 42 s on 4 vCPUs (Intel Xeon Platinum 8175M).", "r²SCAN single point, 8 runs: from 5 s (9 atoms, 320 k-points, light settings) to 54 s (18 atoms, 160 k-points, spin-polarised, light settings) on 4 vCPUs, summing to 3.4 min.", "r²SCAN single point with band energies (9 atoms, 1,029 k-points, bands at 229 k-points, spin-polarised): 73 s on 4 vCPUs (Intel Xeon Platinum 8375C).", "Together these used 11 vCPU-hours."]}}